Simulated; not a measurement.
{"formula": "CaPd2Bi", "space_group": "Pmmn", "property": "electric field gradients and quadrupole couplings", "method": {"name": "r²SCAN", "program": "our DFT code", "known_error": "In our tests on 74 crystals, 83 quadrupole couplings of various elements lay typically 10% from the measured ones, and within 25% four times in five, though small ones can be far off."}, "notes": ["The gradients are for atoms at rest. Vzz is the tensor's principal value of largest size. A coupling is the size of eQVzz/h, for the isotope's tabulated quadrupole moment Q (Stone, IAEA, INDC(NDS)-0833, 2021, and for Bi arXiv:2503.19488). The gradients are calculated with harder PAW data than usual, which can change the gradients at elements other than Bi by about a tenth.", "Spin–orbit coupling is left out, which can move the gradients at and beside Bi. In our tests it moved some heavy elements' by next to nothing, and Bi's in Bi₂Se₃ by over half.", "The gradient at Pd is what is left of large parts that cancel. In our repeats of gradients over 0.3 × 10²¹ V/m² that passed our other checks, our DFT code's and VASP's sizes differed by over a quarter at 3 of 36 sites of Pd and 12 of 55 of Pt."], "caution": "Some of these results are doubtful; see the notes after them.", "structure": {"origin_choice": 2, "cell": {"a": 4.773, "b": 6.841, "c": 5.304}, "sites": [["Ca", "2a", 0.25, 0.25, 0.1808], ["Pd", "4e", 0.25, 0.035, 0.6484], ["Bi", "2b", 0.25, 0.75, 0.2602]], "relaxed_in": "r²SCAN", "starting_structure": "a calculated one from the Alexandria database"}, "values": {"sites": {"Ca": {"Vzz_1e21_V_per_m2": -1.75, "asymmetry": 0.46, "isotope": "43Ca", "quadrupole_coupling_size_MHz": 1.72, "highest_NQR_line_MHz": 0.361}, "Pd": {"Vzz_1e21_V_per_m2": 7.0, "asymmetry": 0.28, "isotope": "105Pd", "quadrupole_coupling_size_MHz": 112, "highest_NQR_line_MHz": 33.0}, "Bi": {"Vzz_1e21_V_per_m2": 5.26, "asymmetry": 0.77, "Vzz_axis": "along c", "isotope": "209Bi", "quadrupole_coupling_size_MHz": 53.7, "highest_NQR_line_MHz": 8.5}}}, "ground_state": {"method": "r²SCAN", "program": "our DFT code", "energy_above_hull_meV_per_atom": 20, "magnetic_order": "none"}, "notes_on_the_results": {"notes": ["At Bi, a coarser mesh of k-points changes the gradient by 7%.", "By Löwdin's projections, Bi's p orbital along the axis of Vzz holds 1.21 electrons, and the two across it 1.19 each on average. These counts move charge from anions to cations, so they compare only between sites with like neighbours, and to about 0.03 electron. In our tests an imbalance of under 0.2 electron followed the gradient poorly.", "At Ca and Pd, a coarser mesh of k-points may change the gradient by up to a quarter, or by 0.04 × 10²¹ V/m² where it is small.", "The remaining notes are on the crystal's structure and ground state.", "Learned potentials relaxed some other structures of this formula and put them higher, and DFT didn't calculate them, so one may still be lower."]}, "run_times": {"this_property": ["Our DFT code, r²SCAN single point with electric field gradients, 2 runs (8 atoms, 800 eV cutoff): 33 s (1,080 k-points) and 52 s (2,288 k-points) on 16 vCPUs (AMD EPYC).", "Our DFT code, r²SCAN single point (8 atoms, 540 k-points): 33 s on 4 vCPUs (AMD EPYC).", "Together these used 25 vCPU-minutes."]}}